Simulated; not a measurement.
{"formula": "Fe3(PO4)2", "space_group": "P2_1/c", "property": "a calculation that gave no result", "of": {"calculation": "magnetocrystalline anisotropy", "settings": {"functional": "r2SCAN", "self-consistent": false}}, "method": {"name": "magnetocrystalline anisotropy, for the crystal as relaxed in r²SCAN+U (U = 2.5 eV on Fe)", "program": "dft"}, "notes": ["The remaining notes are on the crystal's structure and ground state.", "In our tests on oxides, the gap in r²SCAN with a U missed measured ones by 0.5 eV on average, and was about as often too wide as too narrow.", "r²SCAN+U can choose the wrong magnetic order, or give one to a crystal that really has none."], "caution": "The crystal's structure or ground state is in some doubt; see the notes after the results.", "structure": {"cell": {"a": 6.053, "b": 4.806, "c": 10.444, "beta": 90.87}, "sites": [["Fe", "2a", 0, 0, 0], ["Fe", "4e", 0.2645, 0.0168, 0.7174], ["P", "4e", 0.2382, 0.5655, 0.8992], ["O", "4e", 0.0287, 0.7105, 0.8374], ["O", "4e", 0.2204, 0.2473, 0.8968], ["O", "4e", 0.2478, 0.6817, 0.0362], ["O", "4e", 0.4282, 0.6723, 0.8166]], "relaxed_in": "r²SCAN+U (U = 2.5 eV on Fe)", "starting_structure": "a measured one from the Crystallography Open Database"}, "ground_state": {"method": "r²SCAN+U", "program": "dft", "energy_above_hull_meV_per_atom": 0, "magnetic_order": "ferrimagnetic", "kind_of_order_is_decided_in_this_method": false}, "notes_on_the_results": {"notes": ["The anisotropy is not settled, since the spins' response to spin–orbit coupling comes out unstable. An unstable response may be the method's fault, or the calculated collinear order may be no minimum.", "The remaining notes are on the crystal's structure and ground state.", "The magnetic order is undecided, since the lowest states are too close to rank with confidence."]}, "run_times": {"this_calculation": ["r²SCAN single point with force-theorem magnetic anisotropy, stopped by an error, 3 runs (26 atoms, 32 k-points, spin-polarised): 58 s to 3.0 min each on 16 vCPUs (AMD EPYC), summing to 6.0 min."]}}